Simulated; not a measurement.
{"formula": "C12H16Cl2N4O5", "space_group": "P-1", "property": "electric field gradients and quadrupole couplings", "method": {"name": "r²SCAN+rVV10", "program": "dft", "known_error": "In our tests on 74 crystals, 83 quadrupole couplings of various elements lay typically 10% from the measured ones, and within 25% four times in five, though small ones can be far off."}, "notes": ["The gradients are for atoms at rest. Vzz is the tensor's principal value of largest size. A coupling is the size of eQVzz/h, for the isotope's tabulated quadrupole moment Q (Stone, IAEA, INDC(NDS)-0833, 2021). A site's number counts its element's sites in the structure's order.", "Our tests had no ²H, and no ¹⁴N in a molecule. Where water or a CH₃, NH₃ or NH₄ group turns, a measured coupling is an average, and can be far smaller.", "The remaining notes are on the crystal's structure and ground state.", "In a crystal of molecules, the gap in r²SCAN+rVV10 was typically 35 to 45% narrower than by G₀W₀ in our tests."], "caution": "Some of these results are doubtful; see the notes after them.", "structure": {"cell": {"a": 7.744, "b": 9.028, "c": 10.946, "alpha": 80.75, "beta": 80.99, "gamma": 83.11}, "sites": [["C", "2i", 0.0215, 0.2498, 0.3028], ["C", "2i", 0.0211, 0.713, 0.8182], ["C", "2i", 0.0703, 0.6702, 0.6074], ["C", "2i", 0.1499, 0.5985, 0.8487], ["C", "2i", 0.1575, 0.1085, 0.7258], ["C", "2i", 0.1866, 0.0702, 0.8499], ["C", "2i", 0.1923, 0.5604, 0.9775], ["C", "2i", 0.241, 0.5168, 0.7531], ["C", "2i", 0.2479, 0.0226, 0.6399], ["C", "2i", 0.3061, 0.951, 0.8864], ["C", "2i", 0.3369, 0.9091, 0.0176], ["C", "2i", 0.4023, 0.8672, 0.7939], ["H", "2i", 0.0485, 0.2254, 0.109], ["H", "2i", 0.0491, 0.6892, 0.5106], ["H", "2i", 0.0661, 0.203, 0.697], ["H", "2i", 0.1224, 0.1604, 0.3261], ["H", "2i", 0.1145, 0.135, 0.9199], ["H", "2i", 0.1449, 0.6241, 0.1408], ["H", "2i", 0.2243, 0.6929, 0.2999], ["H", "2i", 0.2313, 0.5181, 0.3228], ["H", "2i", 0.2338, 0.0398, 0.5417], ["H", "2i", 0.2631, 0.9523, 0.1835], ["H", "2i", 0.2619, 0.5004, 0.5665], ["H", "2i", 0.3988, 0.3671, 0.8548], ["H", "2i", 0.4243, 0.3503, 0.6959], ["H", "2i", 0.4171, 0.3013, 0.2565], ["H", "2i", 0.4312, 0.8443, 0.6084], ["H", "2i", 0.4479, 0.279, 0.0966], ["O", "2i", 0.109, 0.6537, 0.0537], ["O", "2i", 0.168, 0.608, 0.2817], ["O", "2i", 0.2331, 0.9889, 0.0965], ["O", "2i", 0.2935, 0.452, 0.0107], ["O", "2i", 0.4486, 0.8093, 0.0508], ["N", "2i", 0.1969, 0.5605, 0.6363], ["N", "2i", 0.3649, 0.4036, 0.7685], ["N", "2i", 0.3636, 0.906, 0.675], ["N", "2i", 0.4773, 0.2466, 0.1845], ["Cl", "2i", 0.3072, 0.8786, 0.3575], ["Cl", "2i", 0.3642, 0.3481, 0.4496]], "relaxed_in": "r²SCAN+rVV10", "starting_structure": "a measured one from the Crystallography Open Database"}, "values": {"sites": {"C1": {"Vzz_1e21_V_per_m2": 2.18, "asymmetry": 0.27}, "C2": {"Vzz_1e21_V_per_m2": 4.58, "asymmetry": 0.14}, "C3": {"Vzz_1e21_V_per_m2": -3.72, "asymmetry": 0.81}, "C4": {"Vzz_1e21_V_per_m2": -1.02, "asymmetry": 0.51}, "C5": {"Vzz_1e21_V_per_m2": 2.11, "asymmetry": 0.23}, "C6": {"Vzz_1e21_V_per_m2": 4.65, "asymmetry": 0.1}, "C7": {"Vzz_1e21_V_per_m2": 3.23, "asymmetry": 0.83}, "C8": {"Vzz_1e21_V_per_m2": -2.5, "asymmetry": 0.89}, "C9": {"Vzz_1e21_V_per_m2": -3.92, "asymmetry": 0.78}, "C10": {"Vzz_1e21_V_per_m2": -1.02, "asymmetry": 0.47}, "C11": {"Vzz_1e21_V_per_m2": 3.28, "asymmetry": 0.84}, "C12": {"Vzz_1e21_V_per_m2": -2.61, "asymmetry": 0.89}, "H1": {"Vzz_1e21_V_per_m2": 2.82, "asymmetry": 0.03, "isotope": "2H", "quadrupole_coupling_size_MHz": 0.195, "highest_NQR_line_MHz": 0.147}, "H2": {"Vzz_1e21_V_per_m2": 2.81, "asymmetry": 0.09, "isotope": "2H", "quadrupole_coupling_size_MHz": 0.194, "highest_NQR_line_MHz": 0.15}, "H3": {"Vzz_1e21_V_per_m2": 2.87, "asymmetry": 0.08, "isotope": "2H", "quadrupole_coupling_size_MHz": 0.198, "highest_NQR_line_MHz": 0.153}, "H4": {"Vzz_1e21_V_per_m2": 2.79, "asymmetry": 0.08, "isotope": "2H", "quadrupole_coupling_size_MHz": 0.193, "highest_NQR_line_MHz": 0.149}, "H5": {"Vzz_1e21_V_per_m2": 2.81, "asymmetry": 0.03, "isotope": "2H", "quadrupole_coupling_size_MHz": 0.194, "highest_NQR_line_MHz": 0.147}, "H6": {"Vzz_1e21_V_per_m2": 2.1, "asymmetry": 0.15, "isotope": "2H", "quadrupole_coupling_size_MHz": 0.145, "highest_NQR_line_MHz": 0.114}, "H7": {"Vzz_1e21_V_per_m2": 3.28, "asymmetry": 0.14, "isotope": "2H", "quadrupole_coupling_size_MHz": 0.226, "highest_NQR_line_MHz": 0.178}, "H8": {"Vzz_1e21_V_per_m2": 3.61, "asymmetry": 0.12, "isotope": "2H", "quadrupole_coupling_size_MHz": 0.249, "highest_NQR_line_MHz": 0.194}, "H9": {"Vzz_1e21_V_per_m2": 2.73, "asymmetry": 0.08, "isotope": "2H", "quadrupole_coupling_size_MHz": 0.189, "highest_NQR_line_MHz": 0.145}, "H10": {"Vzz_1e21_V_per_m2": 2.57, "asymmetry": 0.13, "isotope": "2H", "quadrupole_coupling_size_MHz": 0.177, "highest_NQR_line_MHz": 0.139}, "H11": {"Vzz_1e21_V_per_m2": 2.53, "asymmetry": 0.22, "isotope": "2H", "quadrupole_coupling_size_MHz": 0.175, "highest_NQR_line_MHz": 0.141}, "H12": {"Vzz_1e21_V_per_m2": 3.33, "asymmetry": 0.14, "isotope": "2H", "quadrupole_coupling_size_MHz": 0.23, "highest_NQR_line_MHz": 0.18}, "H13": {"Vzz_1e21_V_per_m2": 3.44, "asymmetry": 0.16, "isotope": "2H", "quadrupole_coupling_size_MHz": 0.237, "highest_NQR_line_MHz": 0.188}, "H14": {"Vzz_1e21_V_per_m2": 3.23, "asymmetry": 0.18, "isotope": "2H", "quadrupole_coupling_size_MHz": 0.223, "highest_NQR_line_MHz": 0.178}, "H15": {"Vzz_1e21_V_per_m2": 2.92, "asymmetry": 0.17, "isotope": "2H", "quadrupole_coupling_size_MHz": 0.202, "highest_NQR_line_MHz": 0.16}, "H16": {"Vzz_1e21_V_per_m2": 3.31, "asymmetry": 0.13, "isotope": "2H", "quadrupole_coupling_size_MHz": 0.229, "highest_NQR_line_MHz": 0.179}, "O1": {"Vzz_1e21_V_per_m2": 12.6, "asymmetry": 0.2, "isotope": "17O", "quadrupole_coupling_size_MHz": 7.83, "highest_NQR_line_MHz": 2.33}, "O2": {"Vzz_1e21_V_per_m2": -13.3, "asymmetry": 0.76, "isotope": "17O", "quadrupole_coupling_size_MHz": 8.22, "highest_NQR_line_MHz": 2.26}, "O3": {"Vzz_1e21_V_per_m2": 12.9, "asymmetry": 0.32, "isotope": "17O", "quadrupole_coupling_size_MHz": 7.98, "highest_NQR_line_MHz": 2.35}, "O4": {"Vzz_1e21_V_per_m2": -14.8, "asymmetry": 0.14, "isotope": "17O", "quadrupole_coupling_size_MHz": 9.14, "highest_NQR_line_MHz": 2.73}, "O5": {"Vzz_1e21_V_per_m2": -14.9, "asymmetry": 0.16, "isotope": "17O", "quadrupole_coupling_size_MHz": 9.21, "highest_NQR_line_MHz": 2.75}, "N1": {"Vzz_1e21_V_per_m2": -3.62, "asymmetry": 0.99, "isotope": "14N", "quadrupole_coupling_size_MHz": 1.79, "highest_NQR_line_MHz": 1.79}, "N2": {"Vzz_1e21_V_per_m2": -6.75, "asymmetry": 0.51, "isotope": "14N", "quadrupole_coupling_size_MHz": 3.34, "highest_NQR_line_MHz": 2.93}, "N3": {"Vzz_1e21_V_per_m2": -4.48, "asymmetry": 0.56, "isotope": "14N", "quadrupole_coupling_size_MHz": 2.21, "highest_NQR_line_MHz": 1.97}, "N4": {"Vzz_1e21_V_per_m2": -6.17, "asymmetry": 0.59, "isotope": "14N", "quadrupole_coupling_size_MHz": 3.05, "highest_NQR_line_MHz": 2.73}, "Cl1": {"Vzz_1e21_V_per_m2": -3.29, "asymmetry": 0.57, "Vzz_axis": "at 89° to the line to its nearest atom, an H", "isotope": "35Cl", "quadrupole_coupling_size_MHz": 6.49, "highest_NQR_line_MHz": 3.42}, "Cl2": {"Vzz_1e21_V_per_m2": -3.73, "asymmetry": 0.63, "Vzz_axis": "at 87° to the line to its nearest atom, an H", "isotope": "35Cl", "quadrupole_coupling_size_MHz": 7.37, "highest_NQR_line_MHz": 3.92}}}, "ground_state": {"method": "r²SCAN+rVV10", "program": "dft", "energy_above_hull_meV_per_atom": 156, "magnetic_order": "none"}, "notes_on_the_results": {"notes": ["By Löwdin's projections, Cl1's p orbital along the axis of Vzz holds 1.95 electrons, and the two across it 1.87 each on average; Cl2's p orbital along the axis of Vzz holds 1.96 electrons, and the two across it 1.85 each on average. These counts move charge from anions to cations, so they compare only between sites with like neighbours, and to about 0.03 electron. In our tests an imbalance of under 0.2 electron followed the gradient poorly.", "Where the asymmetry is near 1, Vzz's sign and axis say little."]}, "run_times": {"this_property": ["r²SCAN+rVV10 single point with electric field gradients (78 atoms, 60 k-points): 41 s on 16 vCPUs (Intel Xeon).", "r²SCAN+rVV10 single point (78 atoms, 60 k-points): 60 s on 16 vCPUs (Intel Xeon).", "Together these used 27 vCPU-minutes."]}}